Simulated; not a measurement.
{"formula": "HfRu6Ga5", "space_group": "Cmmm", "property": "plasma frequency and Fermi velocity", "method": {"name": "r²SCAN", "program": "The DFT code and BoltzTraP2 26.3.1", "known_error": "In our tests on 28 metals, its plasma frequencies missed the measured ones by 13% in the median and were mostly too high, most of all in the magnets Fe and FeSn, at 1.7 and 2.6 times the measured."}, "notes": ["BoltzTraP2 interpolated the bands from 3702 irreducible k-points. The sums over the Fermi surface are at 300 K, without spin–orbit coupling. The plasma frequency is Drude's, unscreened. All electrons are taken to have one mean free path λ, which isn't calculated. Correlations that make electrons heavier are left out."], "structure": {"cell": {"a": 4.307, "b": 12.852, "c": 6.085}, "sites": [["Hf", "2a", 0, 0, 0], ["Ru", "4l", 0, 0.5, 0.265], ["Ru", "8n", 0, 0.173, 0.2536], ["Ga", "2d", 0, 0, 0.5], ["Ga", "4i", 0, 0.3379, 0], ["Ga", "4j", 0, 0.3348, 0.5]], "relaxed_in": "r²SCAN", "starting_structure": "a calculated one from the Alexandria database"}, "values": {"plasma_frequency_eV": 4.47, "rms_fermi_velocity_1e5_m_per_s": 3.65, "resistivity_times_mean_free_path_1e-16_ohm_m2": 10.5, "lowest_plasma_frequency_eV": 3.98, "highest_plasma_frequency_eV": 4.73, "resistivity_times_mean_free_path_along_best_axis_1e-16_ohm_m2": 9.57, "resistivity_times_mean_free_path_along_worst_axis_1e-16_ohm_m2": 12.7}, "ground_state": {"method": "r²SCAN", "program": "dft", "energy_above_hull_meV_per_atom": 0, "magnetic_order": "none"}, "notes_on_the_results": {"notes": ["The plasma frequency is 4.73 eV along a, 4.65 along c and 3.98 along b, with a root mean square of 4.47. On their own k-mesh, these sums have 0.80 states per eV and atom at the Fermi level.", "The resistivity times λ is 9.57 × 10⁻¹⁶ Ω m² along c, 9.71 along a and 12.7 along b, with a harmonic mean of 10.5."]}, "run_times": {"this_property": ["r²SCAN single point with band energies, 12 runs (12 atoms, 270 k-points): from 10 s (bands at 88 k-points) to 37 s (bands at 1,234 k-points) on 16 vCPUs (AMD EPYC), summing to 5.0 min.", "BoltzTraP2, band interpolation and Boltzmann transport, 4 runs (12 atoms, 9 bands): from 6 s (88 irreducible k-points) to 19 s (1,368 irreducible k-points) on 4 vCPUs (AMD EPYC), summing to 42 s.", "BoltzTraP2, band interpolation and Boltzmann transport (12 atoms, 9 bands, 3,702 irreducible k-points): 44 s on 32 vCPUs (Intel Xeon).", "Together these used 1.8 vCPU-hours."]}}